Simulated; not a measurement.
{"formula": "Nb8Ru", "space_group": "I4/mmm", "property": "surface energy and work function", "of": {"face": "(1 0 1)", "termination": "3 Nb, with Nb2Ru at 1.04 Å beneath it as cut"}, "method": {"name": "r²SCAN on a slab", "program": "dft", "known_error": "In our r²SCAN tests, work functions were 0.2 eV too low on average and up to 0.7 (37 faces of 16 crystals), and five elements' mean surface energies within 21% of measurement; compounds' are untested."}, "notes": ["The surface stress is rough: in our test on one face of a metal, it went from 0.8 to 1.9 N/m with the mesh and the thickness.", "The cut breaks 49.5 Nb–Nb (2.81 to 3.31 Å) and 7.9 Nb–Ru (2.78 Å) bonds per nm², for the two new faces together.", "The slab is bare and stoichiometric. A learned potential (PET-OMat) chose its cut and starting positions, from which r²SCAN relaxed it. A reconstruction may have been missed, and no other thickness was tried."], "structure": {"cell": {"a": 9.788, "c": 3.273}, "sites": [["Nb", "8h", 0.3374, 0.3374, 0], ["Nb", "8i", 0.3309, 0, 0], ["Ru", "2a", 0, 0, 0]], "relaxed_in": "r²SCAN", "starting_structure": "a calculated one from the Open Quantum Materials Database", "slab": {"atoms": 36, "thickness_A": 12.4, "surface_cell": {"a": 7.11, "b": 7.11, "gamma": 87.0}}}, "values": {"surface_energy_J_per_m2": 2.62, "work_function_eV": 3.62, "tensile_surface_stress_averaged_over_directions_N_per_m": 2.2, "outer_atoms_move_out_from_slab_middle_A": {"Nb": -0.19}}, "ground_state": {"method": "r²SCAN", "program": "dft", "energy_above_hull_meV_per_atom": 0, "magnetic_order": "none"}, "notes_on_the_results": {"notes": ["Another cut of this face gives 2.72 J/m²."]}, "run_times": {"this_property": ["The learned potential PET-OMat, first guess at the structure, which DFT may not use (9 atoms): 8 s on 4 vCPUs (AMD EPYC).", "The learned potential PET-OMat, screening and relaxations of candidate slabs, 3 runs (at most 112 atoms): from 36 s (1 face) to 2.2 min (11 faces) on 16 vCPUs (AMD EPYC), summing to 3.5 min.", "r²SCAN relaxation in a fixed cell, 4 runs (cell with vacuum): from 58 s (27 atoms, 48 k-points, 7 steps) to 2.7 min (72 atoms, 16 k-points, 7 steps) on 16 vCPUs (Intel Xeon), summing to 6.0 min.", "r²SCAN single point, 6 runs: from 20 s (27 atoms, 102 k-points, cell with vacuum) to 2.3 min (72 atoms, 36 k-points, cell with vacuum) on 16 vCPUs, summing to 6.2 min.", "r²SCAN single point, 2 runs (9 atoms): 91 s (1,344 k-points) and 3.5 min (1,360 k-points) on 4 vCPUs (Intel Xeon).", "Together these used 4.5 vCPU-hours.", "These runs were for 4 cuts of its faces together."]}}